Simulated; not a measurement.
{"formula": "LaAuSb", "space_group": "P6_3/mmc", "property": "pair of antisites", "of": {"defect": "Au and Sb on each other's sites", "charge": 0}, "method": {"name": "r²SCAN+rVV10 supercell, relaxed in a fixed cell", "program": "dft", "known_error": "It wasn't checked against measurement; in our tests larger cells changed it by up to 0.52 eV, and may change it by more where the two atoms aren't neighbours or leave their sites."}, "notes": ["Two nearby atoms of unlike elements, from among Au, La and Sb, were exchanged in a supercell of 48 atoms that repeats every 9.3 Å, and all atoms were relaxed in the fixed cell.", "An element's sites are numbered in the order in which the structure lists them.", "The values leave out spin–orbit coupling."], "structure": {"cell": {"a": 4.662, "c": 16.991}, "sites": [["La", "2a", 0, 0, 0], ["La", "2b", 0, 0, 0.25], ["Au", "4f", "1/3", "2/3", 0.1611], ["Sb", "4f", "1/3", "2/3", 0.6115]], "relaxed_in": "r²SCAN+rVV10", "starting_structure": "a measured one from the Crystallography Open Database"}, "values": {"energy_to_exchange_two_nearby_atoms_eV": 2.06}, "ground_state": {"method": "r²SCAN+rVV10", "program": "dft", "energy_above_hull_meV_per_atom": 4, "magnetic_order": "none"}, "notes_on_the_results": {"notes": ["The cheapest pair that stays exchanged is Au–Sb (2.82 Å), whose exchange takes 2.06 eV.", "The mean distance to the atoms that were nearest to each site goes from 2.96 to 3.26 Å with Sb on Au's site (3 La, 2 Au and 2 Sb, which end at 2.72 to 4.21 Å) and from 2.82 to 2.74 Å with Au on Sb's site (1 Sb and 2 Au). Those atoms are each site's nearest before the swap, and needn't be so afterwards. The distances that shorten by 0.4 Å or more, to under 3.6 Å, are 2 La–Sb from 3.84 to 3.35 Å. In all, 1 Sb and 1 Au move by 0.6 Å.", "A learned potential (PET-OMat) gave DFT its first guesses, and found no other low minimum by pushing the atoms around this pair, leaving aside any in which it goes back. Also relaxed: Au–La1 (6.04 Å) from a pushed guess, 2.79 eV higher. Au–La1 (3.84 Å) and Au–La2 (3.09 Å) don't count, since on relaxing one of the two atoms goes back to its own site. But the exchange of Au–La1 (3.84 Å) then leaves another defect, with an atom of Au 2.2 Å from the nearest Au site. That takes only about 1.7 eV, on the relaxation's k-points and with no further check, so the crystal may disorder more easily than its swap suggests. Au–La1 (6.04 Å), which is much dearer, fails a check, so its own energy is unsure. Of the 21 atoms over 5.4 Å away, it moves 1 by more than the 0.5 Å that is allowed. The largest such move is Au's 0.54 Å, so the supercell may be too small for it, or the crystal unstable. Further pairs were relaxed only with that potential, which puts La1–Sb (3.29 Å), La2–Sb (3.58 Å), Au–La1 (6.36 Å) and Au–La2 (5.59 Å) higher, though it can misrank them."]}, "run_times": {"this_property": ["The learned potential PET-OMat, relaxations of a supercell with an antisite pair, 2 runs (48 atoms): 44 s (3 defect positions) and 51 s (5 defect positions) on 16 vCPUs (AMD EPYC).", "r²SCAN+rVV10 relaxation in a fixed cell, 6 runs (48 atoms, 18 k-points): from 60 s (4 steps) to 10 min (18 steps) on 16 vCPUs, summing to 19 min.", "r²SCAN+rVV10 single point, 3 runs: from 90 s (12 atoms, 784 k-points) to 16 min (48 atoms, 196 k-points) on 16 vCPUs (Intel Xeon), summing to 28 min.", "r²SCAN+rVV10 single point (12 atoms, 72 k-points): 23 s on 4 vCPUs (Intel Xeon).", "Together these used 13 vCPU-hours.", "Its runs, timed or not, include those on the perfect crystal."]}}